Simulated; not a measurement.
{"film": "amorphous In–Ga–Zn oxide (In:Ga:Zn = 2:1:3)", "defect": "one added H", "method": "Plane-wave PAW DFT in VASP 6.6.1, with the potentials In_d, Ga_d_GW, Zn, O and H, at 450 eV, in a periodic amorphous cell of about 72 metal atoms, made self-consistent at the one k-point (¼, ¼, ¼). Each run begins with a rough one in PBEsol, which in a charged cell gives a BRMIX warning, as it starts from neutral atoms. Every run is a single point at a structure that r²SCAN relaxed in our DFT code, in a cell that a learned potential had quenched. A defect's structure is a minimum from a search about one site. It needn't be the lowest there, nor its charge the stable one. The cell has one defect for about 100 O, and a uniform background cancels any charge. Its O are matched to the perfect film's by the least movement, which also names any vacant site, and a distance from the defect is from the nearest of that site and its H. r²SCAN and LAK are meta-GGAs, and HSE06 is a screened hybrid. A quadrupole coupling, as NMR sees it, is C_Q = eQV_zz/h, where V_zz is the largest principal value in size of the electric field gradient at the nucleus, with the atoms at rest and no spin. η is that tensor's asymmetry, from 0 to 1, and near 1 the sign of C_Q means little. Q is 2.85783 for ²H, −25.58 for ¹⁷O, 772 for ¹¹⁵In, 107 for ⁷¹Ga and 122 for ⁶⁷Zn, in mb (Pyykkö, Mol. Phys. 116, 1328, 2018), the last good to 8%. The cores are frozen, so their polarisation is left out. The atoms described are any H, any hydroxyl's O, the nearest metal to any H on metal and, where electrons are trapped, the nearby metal or pair of metals whose spheres gain most s electrons in r²SCAN. Beside an H, those must also match the metals that hold the electrons in our DFT code. If that leaves no O or no metal, the most changed one is added, which is that within 4 Å whose 1s level the defect moves most, up or down. In, Ga and Zn count as bonded to O within 2.65, 2.35 and 2.5 Å, and to H within 2.45, 2.2 and 2.25, and H to O within 1.3.", "film's_making": "The film is modelled by 7 cubic, periodic and stoichiometric cells of 162 atoms, with no surface and no hydrogen of their own. A learned potential cooled each from a melt, at 10 K/ps from 1,900 to 700 K, at no pressure. 3 more of this film's cells were dropped for beginning to crystallise. r²SCAN relaxed the cells to zero pressure, though a cube keeps a shear stress of about 1 GPa, and aged them: it put a vacancy (neutral, and +2) or a proton at each O, or a hydride beside each metal atom, relaxed, undid that and relaxed again, and kept any form that was over 0.04 eV lower with no O–O or metal–metal bond. A wider search can still find lower ones. A sputtered or ALD film isn't made so, and its structure may differ.", "known_errors": "Against PySCF's r²SCAN with all electrons in 11 small molecules, the gradients at In, Ga and Zn were on average 10 to 12% too small with the usual potentials, and 2 to 4% with semicore ones, which free the next s and p shells. With either they were about 4% too small at O, and 3% too large at H. In four cells of amorphous InGaZnO₄, semicore potentials raised In's by 10%, Ga's by 9% and Zn's by 4%. No value here is corrected for that. In five defects' cells with the usual potentials, a cutoff of 600 eV or four k-points moved an element's in r²SCAN by under 1% on average. No larger cell was tried, and no second code has repeated a film.", "lab_check": "Against seven measured couplings of Zn, Ga and O in crystalline oxides and hydroxides, r²SCAN's median miss was 20%, which misses our bar of 15%, LAK's 20% and HSE06's 18%. r²SCAN's were 20 to 26% too small at three Ga, 43% at the one Zn, and up to 17% too large at three O. With semicore potentials, which we tried afterwards, its median miss was 18%. We found none at In or H, or in a film.", "series": "Quadrupole couplings: added H atoms in amorphous In–Ga–Zn oxide (In:Ga:Zn = 2:1:3)", "cell": {"name": "cell 6, site 148", "atoms_with_no_defect": "In24 Ga12 Zn36 O90", "side_Å": 12.56, "film's_density_g/cm³": 6.06}, "charge": "+1", "hydrogen_is": "a hydroxyl", "atoms_within_4_Å_of_the_defect_or_described_below,_by_their_numbers_in_this_cell,_xyz_in_Å": "H 162: 0.00 0.00 0.00; O 84: -0.96 0.12 -0.22; O 103: 1.54 -0.64 0.43; Ga 31: 0.79 -2.16 1.18; In 16: -1.40 -1.47 -1.60; O 147: 0.75 -1.19 -2.21; In 6: -1.44 2.09 -0.99; O 148: 0.46 1.97 -2.04; O 97: -0.70 -2.84 0.29; In 3: -2.95 -0.34 1.03; In 1: 2.61 0.67 1.74; O 126: 0.90 1.42 2.81; O 133: -2.01 0.78 2.47; In 7: 2.84 -1.19 -1.27; Zn 57: 0.63 0.40 -3.25; O 113: 0.05 -1.85 2.85; O 130: -0.55 3.39 0.30; O 112: -3.36 1.34 -0.34; In 2: 2.33 2.53 -1.17; O 110: -3.28 -1.53 -0.67; Zn 68: -0.19 2.97 2.18; In 21: -0.47 0.05 3.66; O 75: 3.42 0.76 -1.59; O 90: 2.74 2.60 0.91", "about_this_form": ["The film doesn't go back once this defect is undone, so its changes include a lasting rearrangement."], "nuclei": [{"nucleus": "²H of atom 162", "is": "a hydroxyl's H", "neighbours_(and_how_many_O_each_metal_has)": "nearest O at 0.994 and 1.72 Å; its O has In at 2.15 Å (6 O), In at 2.17 Å (5 O), In at 2.40 Å (6 O)", "C_Q_MHz": {"r²SCAN": 0.206, "LAK": 0.205, "HSE06": 0.207}, "η": {"r²SCAN": 0.06, "LAK": 0.06, "HSE06": 0.06}}, {"nucleus": "¹⁷O of atom 84", "is": "a hydroxyl's O", "neighbours_(and_how_many_O_each_metal_has)": "In at 2.15 Å (6 O), In at 2.17 Å (5 O), In at 2.40 Å (6 O); H at 0.994 Å", "from_the_defect_Å": 0.99, "in_the_perfect_film": "Zn at 1.96 Å (4 O), In at 2.07 Å (5 O), In at 2.16 Å (5 O), In at 2.37 Å (6 O)", "moved_from_there_Å": 0.37, "in_the_perfect_film_in_r²SCAN": {"C_Q_MHz": 2.7, "η": 0.77}, "C_Q_MHz": {"r²SCAN": -4.71, "LAK": -4.94, "HSE06": -4.74}, "η": {"r²SCAN": 0.51, "LAK": 0.45, "HSE06": 0.54}}, {"nucleus": "¹¹⁵In of atom 16", "is": "the most changed metal within 4 Å", "neighbours": "O at 2.08, 2.10, 2.15, 2.23, 2.25 and 2.43 Å; nearest metal Zn at 2.83 Å", "from_the_defect_Å": 2.58, "in_the_perfect_film": "O at 2.03, 2.05, 2.07, 2.13 and 2.57 Å; nearest metal Zn at 2.90 Å", "moved_from_there_Å": 0.42, "in_the_perfect_film_in_r²SCAN": {"C_Q_MHz": -277, "η": 0.42}, "C_Q_MHz": {"r²SCAN": 253, "LAK": 251, "HSE06": 265}, "η": {"r²SCAN": 0.59, "LAK": 0.59, "HSE06": 0.59}}], "other_atoms_within_4_Å": {"columns": "the atom (and its neighbours), its distance from the defect in Å, C_Q in MHz in the perfect film in r²SCAN, the same here in r²SCAN, LAK and HSE06, and η here in r²SCAN", "rows": ["O 103 (In2Ga, was In2GaZn) 1.72 -3.27 -3.75 -3.63 -3.83 0.90", "Ga 31 (4 O) 2.58 10.0 8.2 8.2 8.5 0.74", "O 147 (In2Zn2) 2.62 1.54 2.87 2.80 2.95 0.31", "In 6 (5 O) 2.72 -168 -148 -146 -158 0.16", "O 148 (In3Zn) 2.87 3.44 2.28 2.13 2.43 0.72", "O 97 (InGa2Zn) 2.94 3.25 3.31 3.11 3.47 0.62", "In 3 (6 O) 3.15 256 264 262 278 0.76", "In 1 (5 O) 3.20 224 -213 -211 -224 0.86", "O 126 (In3Zn) 3.27 2.30 1.88 1.69 1.98 0.48", "O 133 (In2Zn) 3.28 4.78 4.84 4.44 5.10 0.66", "In 7 (5 O, was 6 O) 3.33 360 -362 -361 -387 0.16", "Zn 57 (4 O) 3.33 17.7 -24.3 -24.7 -25.2 0.94", "O 113 (InGaZn) 3.40 5.09 5.27 4.98 5.43 0.29", "O 130 (In2Zn) 3.45 5.70 5.61 5.22 5.89 0.28", "O 112 (In2Zn2) 3.63 1.53 -1.77 1.70 -1.86 0.94", "In 2 (6 O) 3.64 177 222 219 230 0.36", "O 110 (In2Zn2) 3.68 1.76 1.77 1.67 1.87 0.80", "Zn 68 (4 O) 3.69 29.1 27.5 28.1 27.7 0.43", "In 21 (6 O) 3.69 160 132 130 137 0.19", "O 75 (In3) 3.85 5.21 5.61 5.23 5.89 0.29", "O 90 (In2Zn2) 3.88 -2.94 -3.11 -3.06 -3.14 0.24"]}, "run_times": ["r²SCAN ground state, with core levels and field gradients, in VASP, 2 runs (162 to 163 atoms): 612 to 694 s each on 16 vCPUs (AMD EPYC, Intel Xeon).", "LAK ground state, with core levels and field gradients, in VASP (163 atoms): 789 s on 16 vCPUs (Intel Xeon).", "HSE06 ground state, with core levels and field gradients, in VASP (163 atoms): 2,825 s on 16 vCPUs (AMD EPYC)."]}